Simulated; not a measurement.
{"formula": "Bi3In5S12", "space_group": "C2/m", "property": "vacancy", "of": {"defect": "Bi vacancy", "site": ["Bi", "4i", 0.447, 0, 0.2902], "charge": 0}, "method": {"name": "r²SCAN supercell, relaxed in a fixed cell", "program": "dft", "known_error": "In 25 pure metals the vacancy's energy was 0.3 eV from the measured one on average and up to 1.1 eV off, and five vacancies other than O's in compounds with a gap were 0.2 to 1.1 eV too low; no alloy or metallic compound was checked, and of magnetic compounds only two oxides, whose O vacancies were 0.3 and 0.9 eV too high."}, "notes": ["It is in a supercell of 120 atoms that repeats every 11.7 Å.", "In the compound the chemical potential of Bi is at most its element's, and wherever it is lower, the vacancy costs less by as much.", "Only the neutral defect was calculated, though in a crystal with a gap a charged one may cost less.", "An element's sites are numbered in the order in which the structure lists them.", "The values leave out spin–orbit coupling.", "The remaining notes are on the crystal's structure and ground state.", "With spin–orbit coupling a gap in r²SCAN is usually too narrow, so it needn't be nearer the real one than the gap without."], "caution": "The crystal's structure or ground state is in some doubt; see the notes after the results.", "values": {"formation_energy_with_its_atom_put_in_its_element_eV": 2.82, "the_same_with_no_atom_moved_eV": 4.67, "element_as": "rhombohedral Bi (space group R-3m)", "change_of_net_moment_muB": 1.0}, "structure": {"cell": {"a": 33.423, "b": 3.892, "c": 14.464, "beta": 90.36}, "sites": [["Bi", "4i", 0.1344, 0, 0.4855], ["Bi", "4i", 0.3228, 0, 0.7699], ["Bi", "4i", 0.447, 0, 0.2902], ["In", "2a", 0, 0, 0], ["In", "2c", 0, 0, 0.5], ["In", "4i", 0.0698, 0, 0.22], ["In", "4i", 0.2179, 0, 0.9161], ["In", "4i", 0.3264, 0, 0.2799], ["In", "4i", 0.4022, 0, 0.0059], ["S", "4i", 0.0057, 0, 0.3187], ["S", "4i", 0.0621, 0, 0.9013], ["S", "4i", 0.1144, 0, 0.6816], ["S", "4i", 0.1251, 0, 0.1028], ["S", "4i", 0.193, 0, 0.3482], ["S", "4i", 0.2217, 0, 0.7372], ["S", "4i", 0.2277, 0, 0.0902], ["S", "4i", 0.3185, 0, 0.4591], ["S", "4i", 0.3376, 0, 0.1016], ["S", "4i", 0.397, 0, 0.6897], ["S", "4i", 0.4472, 0, 0.4729], ["S", "4i", 0.4661, 0, 0.8947]], "relaxed_in": "r²SCAN", "starting_structure": "a calculated one from the Materials Project"}, "ground_state": {"method": "r²SCAN", "program": "dft", "energy_above_hull_meV_per_atom": 10, "magnetic_order": "none"}, "notes_on_the_results": {"notes": ["Of the sites that DFT relaxed, the cheapest is Bi3. In the unrelaxed cell, electrons or holes crowd the bands, for which our own rough estimate has taken 0.26 eV off. Without such corrections, relaxing gains 2.11 eV.", "Relaxing moves the nearest atoms: 5 S by between 0.91 Å inwards and 0.20 Å outwards. The distances that shorten by 0.4 Å or more, to under 3.6 Å, are 1 S–S from 3.60 to 1.99 Å and 1 S–S from 4.01 to 3.42 Å.", "The crystal's gap in r²SCAN is 1.65 eV, and the vacancy leaves 1.0 empty states in it, about 0.4 eV above the valence band.", "A learned potential (PET-OMat) gave DFT its first guess. It also pushed the atoms around this vacancy to look for other minima, and the lowest that it reached in that way led DFT to the form that counts. Such a search can miss a still lower one. Four further starting structures for DFT, on one of the sites, had a new bond between two of the vacancy's anions. Those gave no clearly lower form. Also relaxed: Bi3 from a starting structure with bonded anions, 0.49 eV higher (its largest move is S's 1.07 Å and its shortest new contact is S–S at 2.09 Å); Bi3 from a starting structure with bonded anions, 0.78 eV higher (its largest move is S's 1.16 Å and its shortest new contact is S–S at 2.13 Å); Bi3 from a starting structure with bonded anions, 0.83 eV higher (its largest move is S's 0.90 Å and its shortest new contact is S–S at 2.10 Å); Bi3 from its first guess, 1.05 eV higher. Further sites were relaxed only with that potential, which can't rule out Bi1 and Bi2.", "The remaining notes are on the crystal's structure and ground state.", "The ground state's band edges weren't searched for again with spin–orbit coupling, so its gap with that may be too wide.", "Spin–orbit coupling narrows the gap in r²SCAN little, if at all. In our tests on such compounds of Pb, Bi or Po, that gap was typically 20 to 30% narrower than HSE06's, which may itself be too wide."]}, "run_times": {"this_property": ["The learned potential PET-OMat, relaxations of a supercell with a vacancy (119 atoms, 3 defect positions): 66 s on 16 vCPUs (Intel Xeon).", "r²SCAN relaxation in a fixed cell, 12 runs (4 k-points): from 99 s (119 atoms, 7 steps) to 9.5 min (119 atoms, spin-polarised, 20 steps) on 16 vCPUs, summing to 43 min.", "r²SCAN single point, 15 runs: from 27 s (40 atoms, 18 k-points) to 2.5 min (119 atoms, 6 k-points, spin-polarised) on 16 vCPUs (AMD EPYC), summing to 27 min.", "r²SCAN single point (40 atoms, 12 k-points): 38 s on 4 vCPUs (AMD EPYC).", "Together these used 19 vCPU-hours.", "Its runs, timed or not, include those on the perfect crystal, but not any shared ones behind its element's energy."]}}